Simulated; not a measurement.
{"formula": "NiCr2V3(PO4)6", "space_group": "P1", "property": "electric field gradients and quadrupole couplings", "method": {"name": "r²SCAN+U (U = 2.4 eV on Ni, 1 eV on Cr and 1 eV on V)", "program": "our DFT code", "known_error": "In our tests on 74 crystals, none a known magnet or with a U, 83 quadrupole couplings lay typically 10% from the measured ones, but small ones can be far off, and in four salts with nearly degenerate d orbitals Fe's Mössbauer splittings were mostly 1.6 to 3 times too large."}, "notes": ["The gradients are for atoms at rest. Vzz is the tensor's principal value of largest size. A coupling is the size of eQVzz/h, for the isotope's tabulated quadrupole moment Q (Stone, IAEA, INDC(NDS)-0833, 2021). A site's number counts its element's sites in the structure's order.", "The gradient at Ni is less sure than the known error says. In our repeats of gradients over 0.3 × 10²¹ V/m² that passed our other checks, our DFT code's and VASP's sizes differed by over a quarter at 17 of 48 sites of Ni and 12 of 44 of Ir, against 4% of all others.", "The gradients are those of the magnetic state, whose order, uneven filling of the orbitals or slight distortion can give a site a gradient or an asymmetry that the structure's symmetry forbids. Where it makes a site's atoms differ, the largest is given. An NQR line leaves out the hyperfine field of that order, which would split it.", "The remaining notes are on the crystal's structure and ground state.", "In our tests on oxides, the gap in r²SCAN with a U missed measured ones by 0.5 eV on average, and was about as often too wide as too narrow.", "r²SCAN+U can choose the wrong magnetic order, or give one to a crystal that really has none.", "With a U, an order of the d orbitals can distort a crystal far more than it really does."], "caution": "Some of these results are doubtful; see the notes after them.", "values": {"sites": {"Ni": {"Vzz_1e21_V_per_m2": 0.7, "asymmetry": 0.4, "isotope": "61Ni", "quadrupole_coupling_size_MHz": 2.75, "highest_NQR_line_MHz": 1.41}, "Cr1": {"Vzz_1e21_V_per_m2": -0.96, "asymmetry": 0.21, "isotope": "53Cr", "quadrupole_coupling_size_MHz": 3.5, "highest_NQR_line_MHz": 1.76}, "Cr2": {"Vzz_1e21_V_per_m2": -1.42, "asymmetry": 0.02, "isotope": "53Cr", "quadrupole_coupling_size_MHz": 5.15, "highest_NQR_line_MHz": 2.58}, "V1": {"Vzz_1e21_V_per_m2": -7.0, "asymmetry": 0.97, "Vzz_axis": "at 76° to its shortest bond (to O)", "isotope": "51V", "quadrupole_coupling_size_MHz": 8.8, "highest_NQR_line_MHz": 1.7}, "V2": {"Vzz_1e21_V_per_m2": -9.59, "asymmetry": 0.25, "Vzz_axis": "at 64° to its shortest bond (to O)", "isotope": "51V", "quadrupole_coupling_size_MHz": 12.1, "highest_NQR_line_MHz": 2.57}, "V3": {"Vzz_1e21_V_per_m2": -6.99, "asymmetry": 0.94, "Vzz_axis": "at 76° to its shortest bond (to O)", "isotope": "51V", "quadrupole_coupling_size_MHz": 8.79, "highest_NQR_line_MHz": 1.7}, "P1": {"Vzz_1e21_V_per_m2": -2.83, "asymmetry": 0.53}, "P2": {"Vzz_1e21_V_per_m2": -3.85, "asymmetry": 0.85}, "P3": {"Vzz_1e21_V_per_m2": -3.46, "asymmetry": 0.37}, "P4": {"Vzz_1e21_V_per_m2": -3.83, "asymmetry": 0.8}, "P5": {"Vzz_1e21_V_per_m2": -2.81, "asymmetry": 0.57}, "P6": {"Vzz_1e21_V_per_m2": -4.04, "asymmetry": 0.88}, "O1": {"Vzz_1e21_V_per_m2": 9.81, "asymmetry": 0.22, "isotope": "17O", "quadrupole_coupling_size_MHz": 6.07, "highest_NQR_line_MHz": 1.8}, "O2": {"Vzz_1e21_V_per_m2": 10.3, "asymmetry": 0.65, "isotope": "17O", "quadrupole_coupling_size_MHz": 6.36, "highest_NQR_line_MHz": 1.78}, "O3": {"Vzz_1e21_V_per_m2": 11.0, "asymmetry": 0.54, "isotope": "17O", "quadrupole_coupling_size_MHz": 6.8, "highest_NQR_line_MHz": 1.94}, "O4": {"Vzz_1e21_V_per_m2": 9.88, "asymmetry": 0.11, "isotope": "17O", "quadrupole_coupling_size_MHz": 6.11, "highest_NQR_line_MHz": 1.83}, "O5": {"Vzz_1e21_V_per_m2": 9.83, "asymmetry": 0.16, "isotope": "17O", "quadrupole_coupling_size_MHz": 6.08, "highest_NQR_line_MHz": 1.82}, "O6": {"Vzz_1e21_V_per_m2": 10.7, "asymmetry": 0.67, "isotope": "17O", "quadrupole_coupling_size_MHz": 6.64, "highest_NQR_line_MHz": 1.85}, "O7": {"Vzz_1e21_V_per_m2": 11.0, "asymmetry": 0.56, "isotope": "17O", "quadrupole_coupling_size_MHz": 6.81, "highest_NQR_line_MHz": 1.94}, "O8": {"Vzz_1e21_V_per_m2": 10.1, "asymmetry": 0.29, "isotope": "17O", "quadrupole_coupling_size_MHz": 6.28, "highest_NQR_line_MHz": 1.85}, "O9": {"Vzz_1e21_V_per_m2": 10.1, "asymmetry": 0.2, "isotope": "17O", "quadrupole_coupling_size_MHz": 6.23, "highest_NQR_line_MHz": 1.86}, "O10": {"Vzz_1e21_V_per_m2": 10.6, "asymmetry": 0.66, "isotope": "17O", "quadrupole_coupling_size_MHz": 6.54, "highest_NQR_line_MHz": 1.83}, "O11": {"Vzz_1e21_V_per_m2": 9.79, "asymmetry": 0.92, "isotope": "17O", "quadrupole_coupling_size_MHz": 6.06, "highest_NQR_line_MHz": 1.62}, "O12": {"Vzz_1e21_V_per_m2": 10.1, "asymmetry": 0.29, "isotope": "17O", "quadrupole_coupling_size_MHz": 6.23, "highest_NQR_line_MHz": 1.84}, "O13": {"Vzz_1e21_V_per_m2": 9.95, "asymmetry": 0.11, "isotope": "17O", "quadrupole_coupling_size_MHz": 6.16, "highest_NQR_line_MHz": 1.84}, "O14": {"Vzz_1e21_V_per_m2": 10.5, "asymmetry": 0.7, "isotope": "17O", "quadrupole_coupling_size_MHz": 6.5, "highest_NQR_line_MHz": 1.81}, "O15": {"Vzz_1e21_V_per_m2": 9.84, "asymmetry": 0.91, "isotope": "17O", "quadrupole_coupling_size_MHz": 6.09, "highest_NQR_line_MHz": 1.63}, "O16": {"Vzz_1e21_V_per_m2": 10.2, "asymmetry": 0.31, "isotope": "17O", "quadrupole_coupling_size_MHz": 6.31, "highest_NQR_line_MHz": 1.86}, "O17": {"Vzz_1e21_V_per_m2": 9.72, "asymmetry": 0.12, "isotope": "17O", "quadrupole_coupling_size_MHz": 6.02, "highest_NQR_line_MHz": 1.8}, "O18": {"Vzz_1e21_V_per_m2": 10.9, "asymmetry": 0.71, "isotope": "17O", "quadrupole_coupling_size_MHz": 6.74, "highest_NQR_line_MHz": 1.87}, "O19": {"Vzz_1e21_V_per_m2": 9.73, "asymmetry": 0.93, "isotope": "17O", "quadrupole_coupling_size_MHz": 6.02, "highest_NQR_line_MHz": 1.61}, "O20": {"Vzz_1e21_V_per_m2": 9.72, "asymmetry": 0.17, "isotope": "17O", "quadrupole_coupling_size_MHz": 6.02, "highest_NQR_line_MHz": 1.8}, "O21": {"Vzz_1e21_V_per_m2": 9.91, "asymmetry": 0.16, "isotope": "17O", "quadrupole_coupling_size_MHz": 6.13, "highest_NQR_line_MHz": 1.83}, "O22": {"Vzz_1e21_V_per_m2": 11.0, "asymmetry": 0.56, "isotope": "17O", "quadrupole_coupling_size_MHz": 6.82, "highest_NQR_line_MHz": 1.94}, "O23": {"Vzz_1e21_V_per_m2": 10.7, "asymmetry": 0.7, "isotope": "17O", "quadrupole_coupling_size_MHz": 6.65, "highest_NQR_line_MHz": 1.85}, "O24": {"Vzz_1e21_V_per_m2": 9.75, "asymmetry": 0.17, "isotope": "17O", "quadrupole_coupling_size_MHz": 6.03, "highest_NQR_line_MHz": 1.8}}}, "structure": {"cell": {"a": 8.264, "b": 8.266, "c": 8.273, "alpha": 62.32, "beta": 62.14, "gamma": 62.16}, "sites": [["Ni", "1a", 0, 0, 0], ["Cr", "1a", 0.1427, 0.1428, 0.1423], ["Cr", "1a", 0.6409, 0.6389, 0.6417], ["V", "1a", 0.2819, 0.2854, 0.2822], ["V", "1a", 0.4968, 0.4951, 0.4983], ["V", "1a", 0.7828, 0.7819, 0.7875], ["P", "1a", 0.0957, 0.6899, 0.3907], ["P", "1a", 0.1887, 0.5972, 0.8915], ["P", "1a", 0.391, 0.0951, 0.6904], ["P", "1a", 0.598, 0.8913, 0.1914], ["P", "1a", 0.6887, 0.3885, 0.096], ["P", "1a", 0.893, 0.189, 0.5987], ["O", "1a", 0.0336, 0.6378, 0.8169], ["O", "1a", 0.0468, 0.2056, 0.3908], ["O", "1a", 0.089, 0.8921, 0.2443], ["O", "1a", 0.1406, 0.5363, 0.3129], ["O", "1a", 0.1624, 0.7491, 0.9578], ["O", "1a", 0.2031, 0.3906, 0.0432], ["O", "1a", 0.2441, 0.088, 0.8934], ["O", "1a", 0.2542, 0.6345, 0.4734], ["O", "1a", 0.3185, 0.138, 0.5356], ["O", "1a", 0.3917, 0.045, 0.2036], ["O", "1a", 0.3967, 0.5709, 0.7332], ["O", "1a", 0.4736, 0.2537, 0.6371], ["O", "1a", 0.5344, 0.3133, 0.1383], ["O", "1a", 0.5481, 0.891, 0.7043], ["O", "1a", 0.5708, 0.7325, 0.398], ["O", "1a", 0.633, 0.4717, 0.2544], ["O", "1a", 0.6417, 0.8145, 0.0364], ["O", "1a", 0.7001, 0.5438, 0.893], ["O", "1a", 0.734, 0.3971, 0.5708], ["O", "1a", 0.75, 0.9565, 0.1666], ["O", "1a", 0.8198, 0.0342, 0.6393], ["O", "1a", 0.8918, 0.2421, 0.0898], ["O", "1a", 0.8927, 0.6994, 0.5476], ["O", "1a", 0.9588, 0.1659, 0.7494]], "relaxed_in": "r²SCAN+U (U = 2.4 eV on Ni, 1 eV on Cr and 1 eV on V)", "starting_structure": "a calculated one from the Materials Project"}, "ground_state": {"method": "r²SCAN+U", "program": "our DFT code", "energy_above_hull_meV_per_atom": 69, "magnetic_order": "ferrimagnetic", "kind_of_order_is_decided_in_this_method": false}, "notes_on_the_results": {"notes": ["By Löwdin's projections, V1's d orbitals hold 3.19 electrons, and dxy + dx²−y² − (dxz + dyz)/2 − dz² is −0.55, with z along the axis of Vzz; V2's d orbitals hold 3.10 electrons, and dxy + dx²−y² − (dxz + dyz)/2 − dz² is −0.61, with z along the axis of Vzz; V3's d orbitals hold 3.18 electrons, and dxy + dx²−y² − (dxz + dyz)/2 − dz² is −0.53, with z along the axis of Vzz. These counts move charge from anions to cations, so they compare only between sites with like neighbours, and to about 0.03 electron. A positive imbalance makes Vzz more positive, but uneven p orbitals, which aren't counted, often outweigh it.", "Where the asymmetry is near 1, Vzz's sign and axis say little.", "The remaining notes are on the crystal's structure and ground state.", "The crystal's structure is within 0.1 Å of space group R3.", "The crystal's relaxation began in space group R3 with 36 atoms in the primitive cell, and didn't keep that symmetry.", "The magnetic order is undecided, since the lowest states are too close to rank with confidence.", "The electrons with a U may settle in several states, and this is the lowest that a search found in this cell."]}, "run_times": {"this_property": ["Our DFT code, r²SCAN+U single point with electric field gradients (36 atoms, 192 k-points, spin-polarised): 6.1 min on 16 vCPUs (AMD EPYC).", "Our DFT code, r²SCAN+U single point (36 atoms, 192 k-points, spin-polarised): 6.8 min on 16 vCPUs (AMD EPYC).", "Together these used 3.4 vCPU-hours."]}}